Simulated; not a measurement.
{"material": "amorphous Al₈₄Nb₁₆ oxide", "family": "amorphous high-κ oxides", "design": {"base": "Al", "second": "Nb", "second_percent": 16, "third": null, "third_percent": 0, "fourth": null, "fourth_percent": 0, "nitrogen": 0}, "nominal_atomic_percent": {"Al": 31.58, "Nb": 6.02, "O": 62.41}, "method": "The learned potential PET-MAD-S 1.6 cooled 6 melts of about 101 atoms (starting temperature 3200 to 3600 K) at 70 to 78 K/ps, with its pressure corrected to DFT's, to 45% of their starting temperature, and then to 300 K in a few ps. r²SCAN+rVV10 then relaxed each glass's atoms and volume at 0 K. Springs kept the hot anions from pairing. So fast a quench leaves more disorder than a real glass has, and the composition may really crystallise or unmix. VASP then calculated the cells in r²SCAN+rVV10 at one k-point, without spin. A cell counts as relaxed if no force is over 0.15 eV/Å. A learned potential proposes how the ions follow a strain or a field, and directions in which it slides are pinned. That can leave one cell's modulus a fifth too high. The moduli are Voigt's averages, an upper bound. Neighbours are counted within 1.32 times the cation's usual distance to its three nearest anions, and their means are over the cations. The mean bond length averages each kind of bond's median. The formation energy is from the elements' crystals and molecules, whose runs had their own cutoff and k-meshes, with no correction. The electrons' responses are plain r²SCAN's. The spectrum is of independent electrons on a finer mesh, with the empty bands raised by HSE06's shift. Tauc's line is fitted where α is 30,000 to 200,000 per cm, and no gap is given where it ends well below the cells' lowest transitions. The index is at 633 nm, from ε∞ in a finite field, with that spectrum's dispersion.", "check_against_measurements": {"summary": "Against measurements on dense films and bulk glasses of oxides and oxynitrides, this method's mean error, and its root-mean-square error in a change, were: density 1% low and 5% (45 cases); Young's modulus 18% low and 21% (29 cases); index 1% high and 3% (34 cases); dielectric constant κ 3% low and 37% (76 cases); Tauc gap 13% low and 23% (31 cases, and 1 with no value). Over amorphous materials of all sorts, they were 1% high and 2% for 50 bond lengths, and 1% high and 13% for 53 coordination numbers. No formation energy or thermal conductivity was compared.", "properties": {"density": {"bar": "met", "least_change_taken_as_resolved": "12%"}, "Young's modulus": {"bar": "missed, with an error in a change of 21% (23% among films), against a bar of 11% and 64% for predicting no change", "least_change_taken_as_resolved": "26%"}, "refractive index": {"bar": "missed, with an error in a change of 4.1% among films, against a bar of 3.5% and 19% for predicting no change", "least_change_taken_as_resolved": "7%"}, "dielectric constant κ": {"bar": "missed, with an error in a change of 37% (45% among films), against a bar of 15% and 90% for predicting no change", "least_change_taken_as_resolved": "57%"}, "Tauc gap": {"bar": "missed, with an error in a change of 23%, against a bar of 9% and 39% for predicting no change", "least_change_taken_as_resolved": "26%"}, "mean bond length": {"bar": "missed, with an error in a change of 2.7% among films, against a bar of 2% and 22% for predicting no change", "least_change_taken_as_resolved": "4%"}, "mean coordination number": {"bar": "missed, with an error in a change of 13% (15% among films), against a bar of 10% and 69% for predicting no change", "least_change_taken_as_resolved": "17%"}}}, "density_g_per_cm3": {"mean": 3.664, "standard_error": 0.016, "cells": 6}, "youngs_modulus_gpa": {"mean": 158.045, "standard_error": 4.06, "cells": 6}, "refractive_index": {"mean": 1.822, "standard_error": 0.004, "cells": 4}, "static_dielectric_constant": {"mean": 11.407, "standard_error": 0.553, "cells": 4}, "tauc_gap_ev": {"mean": 4.549, "standard_error": 0.022, "cells": 4}, "mean_coordination": {"mean": 4.904, "standard_error": 0.032, "cells": 6}, "mean_bond_length_angstrom": {"mean": 1.853, "standard_error": 0.005, "cells": 6}, "formation_energy_ev_per_atom": {"mean": -3.149, "standard_error": 0.003, "cells": 6}, "reuss_lower_bound_on_youngs_modulus_gpa": 148.448, "neighbours": {"Al": {"O": {"number": 4.714, "median_distance_angstrom": 1.819}}, "Nb": {"O": {"number": 5.917, "median_distance_angstrom": 1.995}}, "O": {"Al": {"number": 2.394, "median_distance_angstrom": 1.819}, "Nb": {"number": 0.563, "median_distance_angstrom": 1.995}}}, "spectrum": {"note": "Near and below the gap it includes the defect states that so fast a quench leaves.", "photon_energy_ev": [3.5, 4.0, 4.5, 5.0, 5.5, 6.0, 6.5, 7.0, 7.5], "epsilon_2": [0.0, 0.0, 0.025, 0.183, 0.791, 1.492, 1.868, 1.995, 1.881]}, "notes_on_the_results": {"remarks": ["HSE06's highest filled and lowest empty levels at Γ, which may be a defect's, lie 4.16, 4.19, 4.64, 4.18 eV apart in the cells. It puts the six levels on each side of the gap 1.19 eV further apart, on average, than r²SCAN does.", "Tauc's line is fitted to the cells' mean r²SCAN spectrum of independent electrons, raised by that much, where α is 30,000 to 200,000 cm⁻¹. α first reaches 10,000 cm⁻¹ at 4.80 eV and 100,000 cm⁻¹ at 5.50 eV.", "The cells' own indices are 1.827, 1.813, 1.816, 1.830, and those cells' mean density is 3.683 g/cm³."]}, "run_times": ["melt and quench on the learned potential PET-MAD-S 1.6 (with VASP's single points, to correct its pressure), 6 runs (101 atoms): 6,741 to 7,530 s each on 4 vCPUs (AMD EPYC).", "r²SCAN+rVV10 relaxation in VASP, 6 runs (101 atoms): 221 to 521 s each on 16 vCPUs (AMD EPYC, Intel Xeon).", "r²SCAN response to a field in VASP, 4 runs (101 atoms): 921 to 1,797 s each on 16 vCPUs (AMD EPYC).", "r²SCAN+rVV10 force constants in VASP, 4 runs (101 atoms): 403 to 624 s each on 16 vCPUs (AMD EPYC, Intel Xeon).", "r²SCAN+rVV10 elastic constants in VASP, 6 runs (101 atoms): 590 to 994 s each on 16 vCPUs (AMD EPYC, Intel Xeon).", "HSE06 levels in VASP, 4 runs (101 atoms): 103 to 301 s each on 16 vCPUs (AMD EPYC, Intel Xeon).", "r²SCAN optical spectrum in VASP, 4 runs (101 atoms): 415 to 740 s each on 16 vCPUs (AMD EPYC, Intel Xeon)."]}